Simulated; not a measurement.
{"step": "CH3O* → CH3* + O*", "face": "Rh(111)", "about": "Part of a network of reactions for the thermal atomic layer deposition of Rh on itself. The slab was cut from the crystal at rev-vdW-DF2's lattice (a = 3.811 Å), and is 6.6 Å thick, with its lowest 50% of atoms held. In rev-vdW-DF2's tests of this slab with Cl, CO and an adatom, a finer k-mesh than the energies' moved an energy of adsorption by up to 0.01 eV (0.6%), a wider cell (where the site was the same) by 0.04 eV (2.1%), and more held layers by 0.06 eV (3.0%), where the percentages are of those energies' mean size. The clean slab has no moment in rev-vdW-DF2, but r²SCAN+rVV10 has a magnetic state that is 3 meV an atom lower, which isn't used.", "method": "Plane-wave PAW DFT in our DFT code. rev-vdW-DF2 made the structures and vibrations, from starts that learned potentials proposed, and r²SCAN+rVV10, optB88-vdW and RPBE are single points on those structures. optB88-vdW is close kin to rev-vdW-DF2, so their agreement shows little, and RPBE has no dispersion, so it binds large fragments too weakly. A star marks what is adsorbed. Each fragment is alone in its cell on a clean face, where a film that grows is crowded and rough. Energies are electronic, with no zero-point energy unless they say so. The slab is Rh64, with its lowest 32 atoms held, in a cell of 1.01 nm² by 22.5 Å, with a dipole correction. Its k-mesh is 2×2 shifted for structures and 3×3 shifted for energies, which are extrapolated from a Gaussian smearing of 0.2 eV. Each energy had a search for lower electronic states. rev-vdW-DF2's also tested for a magnet, and the other methods have spin only where it found one. Wavenumbers are with the slab held still, so by the reduced mass the stretch of a bond to one of its atoms is too low, by up to about half where that atom is much the lighter. Reactants and products are each at their lowest found, and apart, from runs that aren't among those timed here. Atoms count as bonded within 1.22 times the sum of their covalent radii plus 0.1 Å, and hollows of different stacking aren't told apart.", "search": "The learned potential PET-MAD began 18 scans and 40 guesses with the bonds half made, and refined the lowest, which it also tried at 24 other places. Another learned potential climbed from 32 copies of the lowest tops. DFT tried 3 of the lowest paths, and a lower one may exist. Moves between sites and conformers are taken to be faster than the step. One calculator jumped between all these structures, which is the likely cause of any warning on its trajectory's energy.", "known_errors": ["Against 15 barriers of small molecules on Ru, Rh, Ir and NiAl, derived from measurements (three are those of functionals that match molecular beams, one of them RPBE), the mean absolute error was 0.41 eV (46% of the mean size) in rev-vdW-DF2, 0.50 (55%) in r²SCAN+rVV10, 0.35 (39%) in optB88-vdW and 0.16 (18%) in RPBE. On average rev-vdW-DF2 put the 7 from the gas 0.56 eV (77%) too low, the 5 splittings on the surface 0.29 eV (31%) too low and the 3 recombinations 0.28 eV (22%) too high. In rev-vdW-DF2, 29 differences between them of over 0.2 eV (0.87 on average) were 58% off, and 86% had the right sign. So rev-vdW-DF2 missed our pass mark (0.2 eV and 25%, with differences under 50% off and 85% right in sign). RPBE met it. Trends between faces are barely tested. No measured case had a halogen, a precursor or a large ligand, or was on Mo or a silicide.", "A random 162 steps were searched again on PET-MAD alone, about three times as hard and from another seed. In rev-vdW-DF2 its top was over 0.1 eV lower (about 14% of a typical barrier) in 24, and that much higher in 11. Only 10 of the lower ones were converged saddles that lead to the products, and those were at most 0.5 eV lower.", "As a test of the program alone, VASP made r²SCAN+rVV10 single points on the same structures for 1099 steps of smaller fragments without spin. Its barriers differed from our DFT code's by a mean 0.004 eV (0.6% of their mean size), and by at most 0.03."], "outcome": "The top is a saddle that was converged on DFT's forces, with a negative curvature along its mode. DFT relaxations from its two sides gave the structures before and after it. Those could stop at 0.05 eV/Å, so either may be a shelf and no true minimum.", "top_above_the_reactants_eV": {"rev-vdW-DF2": 1.33, "r²SCAN+rVV10": 1.42, "optB88-vdW": 1.34, "RPBE": 1.39, "range": "0.09 eV, 7% of their mean size (0.09 eV without RPBE)"}, "reaction_energy_eV": {"rev-vdW-DF2": -0.3, "r²SCAN+rVV10": -0.42, "optB88-vdW": -0.19, "RPBE": -0.11, "range": "0.31 eV, 122% of their mean size (0.23 eV without RPBE)", "signs": "agree"}, "rates": {"about": "By transition-state theory, at kT/h over the highest in free energy of the top and the two sides, with no tunnelling, diffusion or count of equivalent paths. Where two fragments meet, a constant is per site, and is to be multiplied by both coverages. The adsorbate's atoms vibrate harmonically on a rigid slab, with imaginary modes and those under 50 cm⁻¹ raised to that, which understates the entropy of what is loosely bound.", "°C": [200, 300, 400], "forward": {"rev-vdW-DF2_zero_point_change_to_the_top_eV": -0.1, "rev-vdW-DF2_prefactor_over_the_top_at_300_°C_per_s": "5.2e+12", "log10_rate_constant_per_s": {"rev-vdW-DF2": [-0.5, 1.9, 3.6], "r²SCAN+rVV10": [-1.4, 1.1, 2.9], "optB88-vdW": [-0.6, 1.8, 3.5], "RPBE": [-1.1, 1.4, 3.1], "range": [0.9, 0.8, 0.7], "range_without_RPBE": [0.9, 0.8, 0.7]}}, "backward": {"rev-vdW-DF2_zero_point_change_to_the_top_eV": 0.06, "rev-vdW-DF2_prefactor_over_the_top_at_300_°C_per_s": "2.2e+13", "log10_rate_constant_per_s": {"rev-vdW-DF2": [-4.6, -1.5, 0.8], "r²SCAN+rVV10": [-6.8, -3.3, -0.8], "optB88-vdW": [-3.5, -0.6, 1.5], "RPBE": [-3.2, -0.3, 1.7], "range": [3.6, 3.0, 2.5], "range_without_RPBE": [3.3, 2.7, 2.3]}}}, "in_rev-vdW-DF2": {"apart": {"CH3O*": "O to 3 Rh", "CH3*": "C to 3 Rh", "O*": "O to 3 Rh"}, "along_the_path": {"before": {"eV_against_the_top_on_the_structures_mesh": -1.26, "parting_C1–O5_Å": 1.44, "bonded": "O to 3 Rh"}, "top": {"eV_against_the_top_on_the_structures_mesh": 0.0, "parting_C1–O5_Å": 1.87, "bonded": "C to 1 Rh; O to 3 Rh"}, "after": {"eV_against_the_top_on_the_structures_mesh": -1.33, "parting_C1–O5_Å": 2.72, "bonded": "C to 1 Rh; O to 3 Rh"}}, "at_the_top": {"bonds_to_the_slab_Å": {"C1–Rh(s)": [2.43], "O5–Rh(s)": [2.04, 2.06, 2.06]}, "own_bonds_Å": {"C1–H2": 1.09, "C1–H3": 1.1, "C1–H4": 1.09}, "bader_charge_e": -0.49, "bader_charges_e": {"C1": 0.04, "H2": 0.07, "H3": 0.07, "H4": 0.07, "O5": -0.75}, "work_function_eV": {"clean": 5.43, "with_it": 4.91}, "d_band_centre_of_the_bonded_atoms_when_clean_eV": -1.77, "largest_move_of_a_slab_atom_Å": 0.16, "wavenumbers_cm-1": "578i 87 171 210 251 324 394 729 852 1130 1360 1368 2903 3074 3156", "structure_Å": "C1 0.00 0.00 2.57; H2 0.75 0.63 3.04; H3 -0.93 0.55 2.33; H4 -0.18 -0.97 3.03; O5 1.24 -0.72 1.37; Rh(s) -0.18 0.10 0.15; Rh(s) 1.21 -2.30 0.05; Rh(s) 2.60 0.10 0.05"}}, "run_times": ["a search for a fragment's poses with the learned potential PET-MAD (69 atoms): 113 s on 16 vCPUs (AMD EPYC).", "a search for a step's saddles with the learned potential PET-MAD (69 atoms): 583 s on 16 vCPUs (AMD EPYC).", "rev-vdW-DF2 search for a saddle and its ends in our DFT code, with the learned potential PET-MAD choosing the steps (69 atoms): 513 s on 16 vCPUs (AMD EPYC).", "rev-vdW-DF2 relaxation of a slab in our DFT code (64 atoms): 27 s on 16 vCPUs (AMD EPYC).", "rev-vdW-DF2 single point on a slab in our DFT code, with a search for lower electronic states, 3 runs (64 to 69 atoms): 21 to 254 s each on 16 vCPUs (AMD EPYC).", "r²SCAN+rVV10 single point on a slab in our DFT code, with a search for lower electronic states, 2 runs (64 to 69 atoms): 103 to 123 s each on 16 vCPUs (AMD EPYC).", "optB88-vdW single point on a slab in our DFT code, with a search for lower electronic states, 2 runs (64 to 69 atoms): 43 to 62 s each on 16 vCPUs (AMD EPYC).", "RPBE single point on a slab in our DFT code, with a search for lower electronic states, 2 runs (64 to 69 atoms): 26 to 35 s each on 16 vCPUs (AMD EPYC).", "searches for saddles and their ends with a learned potential, and not DFT (69 atoms): 18 s on one shared H100.", "rev-vdW-DF2 force constants of an adsorbate by finite differences in our DFT code (69 atoms): 343 s on 16 vCPUs (AMD EPYC)."]}